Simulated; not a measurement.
{"formula": "SrCuSb", "space_group": "P6_3/mmc", "property": "point defect", "of": {"defect": "Cu vacancy"}, "method": {"name": "r²SCAN+rVV10 supercell at one k-point, searched from several starting structures in PBEsol, corrected for its size, and set against HSE06's band edges", "program": "VASP 6.6.1, with our DFT code for the band edges and the permittivity, and pydefect 0.10.1 for the correction", "known_error": "This sort of defect wasn't checked systematically, but donors' levels deeper than 0.1 eV were 0.4 eV from measured ones on average, and anion vacancies' 0.6 eV; formation energies were 0.5 eV off for Schottky and Frenkel pairs, nearly all in halides, and a like calculation of neutral oxygen vacancies was 0.8 eV off; those tests had no host whose gap r²SCAN closes."}, "caution": "Some of these results are doubtful; see the notes after them.", "values": {"host_band_gap_eV": 0.4, "stable_charges": [0, -1], "transition_levels": [{"charges": "0/-1", "above_valence_band_eV": 0.01, "below_conduction_band_eV": 0.4, "kind": "shallow acceptor"}], "formation_energy_with_fermi_level_at_valence_band_top_eV": {"0": -0.11, "-1": -0.1}, "formation_energy_with_fermi_level_in_mid_gap_eV": -0.3, "growth_for_these_energies": {"favours_the_defect": "most", "chemical_potentials_from_elements_at_0_K_eV": {"Cu": -0.17}, "in_equilibrium_with": ["solid SrSb (structure by analogy)"]}, "opposite_growth": {"chemical_potentials_from_elements_at_0_K_eV": {"Cu": 0.0}, "in_equilibrium_with": ["elemental Cu"], "adds_to_formation_energy_eV": 0.17}}, "structure": {"cell": {"a": 4.494, "c": 8.806}, "sites": [["Sr", "2a", 0, 0, 0], ["Cu", "2c", "1/3", "2/3", 0.25], ["Sb", "2d", "1/3", "2/3", 0.75]], "relaxed_in": "r²SCAN+rVV10", "starting_structure": "a calculated one from the Materials Project"}, "ground_state": {"method": "r²SCAN+rVV10", "program": "our DFT code", "energy_above_hull_meV_per_atom": 0, "magnetic_order": "none"}, "notes_on_the_results": {"notes": ["Its formation energy is below zero at every Fermi level, so either the crystal takes up this defect in bulk, or a competing phase that would limit it isn't listed.", "Charges from +1 to −1 were calculated, in a supercell of 48 atoms whose images lie 11.8 Å apart. There, at one mean-value k-point, away from Γ, VASP relaxed six defect structures with PBEsol, and then, with r²SCAN+rVV10, the best at each charge that the defect held. A relaxation stops, often at its first step in the second functional, once it is predicted to gain under 4 meV more in the first or 8 meV in the second, and that gain is counted. One that runs out of steps may have up to 50 meV left. The size correction (after Kumagai and Oba) uses a static permittivity of 16.2 to 18.4 by axis. That permittivity may not be converged.", "Aligned by the mean electrostatic potential, HSE06's valence-band top lies 0.24 eV below r²SCAN+rVV10's, and its conduction-band bottom 0.13 eV above r²SCAN+rVV10's, whose gap is 0.03 eV with the supercell's settings. Since its bands meet or nearly do, r²SCAN+rVV10's edges needn't be the same states as HSE06's, so whatever rests on them is rough. Spin–orbit coupling is left out, and may narrow that gap by up to a few tenths of an eV. Unless it is said below, a deep level stays put while those edges move, so its depth changes by that edge's shift.", "The level (0/−1) is shallow: no deeper state of its hole was found by a search that began in PBEsol, and a hydrogen-like model with a calculated band mass of 0.18 free-electron masses binds it by under 0.01 eV.", "At a charge of −1, its 3 nearest Sb (at first 2.59 Å away) move by under 0.05 Å on average.", "With so narrow a gap in r²SCAN the bands are far from parabolic, so the band mass is rough, and so is a shallow level's depth.", "The remaining notes are on the crystal's structure and ground state.", "In r²SCAN+rVV10, a gap as narrow as this crystal's is often half the real one, or less.", "Spin–orbit coupling takes the ground state's density of states at the Fermi level from 0.00 to 0.09 per eV per atom."]}, "run_times": {"this_property": ["Our DFT code, r²SCAN single point, 2 runs (6 atoms): 6 s (75 k-points) and 8 s (405 k-points) on 4 vCPUs (AMD EPYC).", "Our DFT code, r²SCAN single point with band energies, 4 runs (6 atoms, 196 k-points): from 8 s (bands at 12 k-points) to 12 s (bands at 77 k-points) on 4 vCPUs (AMD EPYC), summing to 36 s.", "Our DFT code, HSE06 single point with band energies, 2 runs (6 atoms, 108 k-points): 23 s (bands at 1 k-point) and 45 s (bands at 3 k-points) on 16 vCPUs (AMD EPYC).", "Our DFT code, r²SCAN DFPT Γ-point phonons, permittivity and Born charges with their ground state (6 atoms, 405 k-points, 1,372-point k-mesh for the density and further k-points of its own for the field's response): 2.2 min on 16 vCPUs (AMD EPYC).", "pydefect, finite-size charge corrections, 5 runs: 2 s each on 4 vCPUs (AMD EPYC), summing to 10 s.", "Its runs, timed or not, include those on the perfect crystal, and any on an element, but not those behind its hull of competing phases."]}}